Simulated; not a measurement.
{"material": "NbGe₂ on InP(110)", "family": "semiconductors under one contact", "design": {"semiconductor": "InP", "face": "(110)", "contact": "NbGe2"}, "name": "NbGe₂ on InP(110)", "semiconductor": "InP", "semiconductor_face": "(110)", "contact": "NbGe2", "contact_structure": "CrSi₂ type", "contact_space_group": "P6_222", "spin": "none, so any magnetic order is left out", "terminating_element": null, "segregated_element": null, "method": "Periodic cells of alternating semiconductor and contact, each with two interfaces and its own orientation of the contact, which takes the strain. The learned potential PET-MAD chose each cell's endings and arrangement. Our DFT code then relaxed all but the semiconductor's middle in r²SCAN (PAW, 480 eV). A barrier joins r²SCAN's Fermi level to the bulk's HSE06 band edges through the electrostatic potential in that middle, with spin–orbit coupling in the valence edge. It and the interface energy are means of the cell's two interfaces. The interface energy is against the bulk semiconductor and the strained contact, whose strain energy is the learned potential's, at the chemical potentials given, which are in the middle of any range that is left free, and against the pure element for any added atoms. That with no reservoir has each cell at the potentials that favour it least, of those that the two crystals allow. A relaxation has settled once its forces are under 0.12 eV/Å and the next step promises under 0.03 eV, or once they are under 0.35 eV/Å and two steps have gained under 0.03 eV.", "check_against_measurements": {"summary": "The calculated electron barriers were compared with 84 published values, for cleanly laid metals and a few silicides on 16 semiconductors, and their difference between two semiconductors under one contact was 0.42 eV off (root mean square), or 0.38 eV without two partly finished cases. Diamond, SiC, GaN and ZnO were then set aside, as their barriers had been 0.6 to 1.2 eV off in separate checks of changing the contact, and on the other eleven it was 0.30 eV off, against 0.58 eV for predicting none, with barriers that were 0.16 eV too low on average, and nearly 0.4 eV on ZnS, ZnTe and CdTe. The difference between two contacts on one III–V crystal was worse than predicting none, and so was that between two nitrides or other such compounds on Si or Ge. On Ge, counting a later comparison, six of the seven contacts that were calculated under 0.35 eV measure 0.49 to 0.60. The ordered alloys, InAs, GaSb, AlSb, AlP, BP, BAs, BeTe, CdSe, the polar faces of CdS, compound contacts on any of these but Si and Ge, hole barriers, interface energies and the effect of changing the face are unchecked.", "properties": {"electron barrier": {"bar": "missed, with an error in a change of 0.42 eV, against a bar of 0.40 and 1.50 for predicting no change, once two partly finished cases are counted", "least_change_taken_as_resolved": "0.45 eV"}}, "failed": {"a barrier's change between two contacts on one III–V crystal": "an error in a change of 0.22 eV, against a bar of 0.40 and 0.17 for predicting no change", "a barrier's change between two nitrides or other such compounds on Si or Ge": "an error in a change of 0.36 eV, against a bar of 0.40 and 0.26 for predicting no change"}}, "notes": ["with one cell, the barrier is that of the arrangement found, and another search could give a different one", "every interface is clean and at 0 K; the search lets the outer 3 to 4 Å of each crystal mix, which for a reactive metal can take up most or all of the contact, as that may be only 11 Å thick", "the search is short and can miss the lowest arrangement, and the barriers have no image lowering or band bending", "the k-mesh is shifted to leave out the zone's centre, so states at a band's very edge aren't sampled; a negative barrier means that the Fermi level lies in the band, and its size is rough", "VASP supplied the band edges' small steps from the k-mesh to the true extrema, and the spin–orbit shift"], "electron_barrier_eV": 0.27, "hole_barrier_eV": 1.07, "hse06_band_gap_eV": 1.34, "interface_energy_J_per_m2": 0.98, "interface_energy_with_no_reservoir_J_per_m2": 1.18, "values_are": "means over the cells", "cells_without_a_result": 0, "barrier_standard_error_eV": 0.14, "barrier_standard_error_is": "from the 0.14 eV by which such a contact's cells usually scatter", "chemical_potentials_against_the_elements_eV": {"In": -0.38, "P": -0.38, "Nb": -0.49, "Ge": -0.25}, "cells": [{"contact_face": "(10-10)", "contact_strains_percent": [0.6, -3.2], "area_angstrom2": 98.6, "formula": "Ge59In51Nb33P53", "electron_barrier_eV": 0.27, "hole_barrier_eV": 1.07, "interface_energy_J_per_m2": 0.98, "k_mesh": [4, 2, 1], "largest_force_eV_per_angstrom": 0.057, "relaxation_settled": true, "thickest_mixed_layer_angstrom": 0.0, "contact_atoms": 92, "contact_atoms_over_3.6_angstrom_from_the_semiconductors": 60, "structure_from_the_learned_potential": {"lattice_angstrom": [[8.349, 0.0, 0.0], [0.0, 11.807, 0.0], [-1.277, -3.936, 42.121]], "species": ["Nb", "Nb", "Nb", "Ge", "Ge", "Ge", "Ge", "Ge", "Ge", "Ge", "Ge", "Ge", "Nb", "Nb", "Nb", "Nb", "Nb", "Nb", "Ge", "Ge", "Ge", "P", "P", "In", "In", "P", "P", "In", "In", "In", "In", "P", "In", "P", "P", "P", "In", "P", "P", "In", "In", "P", "P", "In", "In", "In", "In", "P", "P", "In", "In", "P", "P", "In", "In", "In", "In", "P", "P", "P", "P", "In", "In", "In", "In", "P", "P", "P", "P", "In", "In", "In", "In", "P", "P", "P", "P", "In", "In", "In", "In", "P", "P", "P", "P", "In", "In", "In", "In", "P", "P", "P", "P", "In", "In", "In", "In", "P", "P", "P", "P", "In", "P", "In", "P", "In", "P", "In", "P", "P", "In", "P", "P", "In", "In", "In", "P", "In", "In", "P", "P", "In", "P", "P", "P", "Ge", "Ge", "Nb", "Nb", "Nb", "Nb", "Nb", "Nb", "Ge", "Ge", "Ge", "Ge", "Ge", "Ge", "Ge", "Ge", "Ge", "Nb", "Nb", "Nb", "Ge", "Ge", "Ge", "Ge", "Ge", "Ge", "Ge", "Ge", "Ge", "Nb", "Nb", "Nb", "Nb", "Nb", "Nb", "Ge", "Ge", "Ge", "Ge", "Ge", "Ge", "Ge", "Ge", "Ge", "Nb", "Nb", "Nb", "Ge", "Ge", "Ge", "Ge", "Ge", "Ge", "Ge", "Ge", "Ge", "Nb", "Nb", "Nb", "Nb", "Nb", "Nb", "Ge", "Ge", "Ge", "Ge", "Ge", "Ge", "Ge", "Ge", "Ge"], "cartesian_positions_angstrom": [[6.077, 5.775, -17.915], [3.272, 9.71, -17.902], [0.527, 1.848, -17.902], [7.729, 11.319, -17.271], [4.43, 0.224, -17.267], [2.129, 7.402, -17.094], [7.19, 8.092, -17.09], [4.951, 3.467, -17.052], [1.62, 4.103, -16.89], [1.938, 11.676, -16.574], [7.439, 3.748, -16.433], [4.629, 7.881, -16.278], [3.58, 5.488, -15.772], [6.318, 1.333, -15.793], [0.693, 9.468, -15.769], [5.869, 10.216, -15.727], [3.15, 2.103, -15.713], [0.2, 6.09, -15.704], [6.009, 5.938, -15.166], [0.547, 1.523, -15.085], [3.286, 9.899, -14.969], [4.372, 0.3, -14.317], [7.875, 11.173, -14.232], [2.078, 7.447, -13.952], [7.106, 8.198, -13.886], [3.986, 4.173, -13.66], [8.357, 4.729, -13.479], [6.359, 3.034, -13.462], [1.802, 3.022, -13.098], [4.194, 0.258, -11.666], [8.172, 11.767, -11.634], [6.297, 7.333, -11.553], [4.223, 5.749, -11.482], [2.192, 7.29, -11.415], [6.29, 1.633, -11.336], [1.944, 1.362, -11.252], [0.05, 5.904, -11.241], [4.213, 10.421, -9.599], [8.322, 10.286, -9.529], [6.222, 8.845, -9.482], [2.145, 8.937, -9.468], [4.189, 4.38, -9.328], [0.026, 4.405, -9.224], [2.086, 2.916, -9.237], [6.29, 2.961, -9.208], [4.189, 11.745, -7.359], [8.355, 11.735, -7.36], [2.103, 7.452, -7.352], [6.241, 7.418, -7.344], [4.16, 5.934, -7.29], [8.358, 5.985, -7.242], [6.276, 1.399, -7.237], [2.099, 1.392, -7.234], [2.087, 2.952, -5.218], [2.087, 8.855, -5.218], [6.262, 2.952, -5.218], [6.262, 8.855, -5.218], [0.0, 10.331, -5.218], [0.0, 4.428, -5.218], [4.174, 10.331, -5.218], [4.174, 4.428, -5.218], [4.174, 5.904, -3.131], [4.174, 0.0, -3.131], [0.0, 5.904, -3.131], [0.0, 0.0, -3.131], [2.087, 1.476, -3.131], [2.087, 7.38, -3.131], [6.262, 1.476, -3.131], [6.262, 7.38, -3.131], [6.262, 8.855, -1.044], [6.262, 2.952, -1.044], [2.087, 8.855, -1.044], [2.087, 2.952, -1.044], [4.174, 4.428, -1.044], [4.174, 10.331, -1.044], [0.0, 4.428, -1.044], [0.0, 10.331, -1.044], [0.0, 0.0, 1.044], [0.0, 5.904, 1.044], [4.174, 0.0, 1.044], [4.174, 5.904, 1.044], [6.262, 7.38, 1.044], [6.262, 1.476, 1.044], [2.087, 7.38, 1.044], [2.087, 1.476, 1.044], [2.087, 2.952, 3.131], [2.087, 8.855, 3.131], [6.262, 2.952, 3.131], [6.262, 8.855, 3.131], [0.0, 10.331, 3.131], [0.0, 4.428, 3.131], [4.174, 10.331, 3.131], [4.174, 4.428, 3.131], [4.174, 5.904, 5.218], [4.174, 0.0, 5.218], [0.0, 5.904, 5.218], [0.0, 0.0, 5.218], [2.087, 1.476, 5.218], [2.087, 7.38, 5.218], [6.262, 1.476, 5.218], [6.262, 7.38, 5.218], [6.252, 8.946, 7.178], [0.04, 10.308, 7.218], [2.088, 8.824, 7.267], [4.14, 10.35, 7.301], [6.22, 2.945, 7.313], [8.321, 4.376, 7.358], [2.114, 2.965, 7.416], [4.182, 4.483, 7.433], [6.266, 7.534, 9.216], [0.078, 11.773, 9.248], [1.925, 7.228, 9.23], [6.305, 1.393, 9.346], [8.128, 5.832, 9.458], [4.171, 11.713, 9.461], [4.197, 6.102, 9.485], [2.143, 1.457, 9.661], [1.716, 8.787, 11.17], [6.338, 8.946, 11.341], [8.318, 10.574, 11.448], [3.999, 10.064, 11.49], [7.168, 2.184, 11.635], [2.089, 1.72, 11.951], [7.733, 5.2, 11.99], [4.556, 5.988, 12.078], [4.595, 1.992, 12.737], [2.161, 5.684, 12.768], [0.473, 0.331, 13.41], [0.841, 3.497, 13.437], [3.275, 7.987, 13.466], [5.891, 4.22, 13.499], [6.386, 7.122, 13.498], [3.63, 11.487, 13.485], [0.578, 7.826, 13.911], [6.252, 11.662, 13.923], [3.367, 3.811, 14.296], [5.174, 9.398, 14.604], [1.718, 10.026, 14.612], [7.323, 2.14, 14.809], [7.827, 5.462, 14.952], [2.231, 1.546, 14.962], [4.546, 6.078, 15.014], [4.797, 1.857, 15.624], [2.001, 5.781, 15.642], [7.594, 9.712, 15.612], [0.379, 0.206, 16.275], [3.174, 8.161, 16.209], [5.957, 4.148, 16.325], [3.661, 11.282, 16.228], [6.437, 7.414, 16.303], [0.831, 3.455, 16.295], [3.398, 3.81, 17.022], [6.178, 11.672, 16.899], [0.652, 7.763, 16.92], [2.224, 1.497, 17.768], [5.011, 9.372, 17.763], [7.8, 5.442, 17.787], [7.356, 2.174, 17.775], [1.806, 10.066, 17.755], [4.58, 6.12, 17.787], [4.795, 1.827, 18.498], [7.582, 9.717, 18.47], [2.01, 5.786, 18.5], [0.84, 3.496, 19.222], [3.633, 11.375, 19.2], [6.42, 7.443, 19.204], [0.397, 0.18, 19.218], [3.176, 8.054, 19.194], [5.964, 4.108, 19.227], [3.399, 3.807, 19.934], [6.187, 11.683, 19.916], [0.622, 7.749, 19.91], [7.333, 2.182, 20.631], [1.777, 10.063, 20.607], [4.548, 6.122, 20.619], [2.26, 1.497, 20.636], [5.041, 9.365, 20.601], [7.821, 5.428, 20.627], [2.019, 5.773, 21.329], [4.796, 1.837, 21.337], [7.583, 9.719, 21.319], [0.828, 3.469, 22.084], [3.624, 11.341, 22.08], [6.404, 7.408, 22.058], [5.959, 4.141, 22.083], [0.411, 0.213, 22.074], [3.188, 8.09, 22.06], [3.385, 3.784, 22.89], [6.202, 11.689, 22.885], [0.625, 7.753, 22.818], [7.787, 5.445, 23.536], [2.211, 1.505, 23.589], [5.025, 9.416, 23.518], [7.378, 2.138, 23.582], [1.798, 10.067, 23.559], [4.565, 6.068, 23.532]]}, "structure_relaxed_in_r2scan": {"lattice_angstrom": [[8.349, 0.0, 0.0], [0.0, 11.807, 0.0], [-1.291, -3.934, 42.136]], "species": ["Nb", "Nb", "Nb", "Ge", "Ge", "Ge", "Ge", "Ge", "Ge", "Ge", "Ge", "Ge", "Nb", "Nb", "Nb", "Nb", "Nb", "Nb", "Ge", "Ge", "Ge", "P", "P", "In", "In", "P", "P", "In", "In", "In", "In", "P", "In", "P", "P", "P", "In", "P", "P", "In", "In", "P", "P", "In", "In", "In", "In", "P", "P", "In", "In", "P", "P", "In", "In", "In", "In", "P", "P", "P", "P", "In", "In", "In", "In", "P", "P", "P", "P", "In", "In", "In", "In", "P", "P", "P", "P", "In", "In", "In", "In", "P", "P", "P", "P", "In", "In", "In", "In", "P", "P", "P", "P", "In", "In", "In", "In", "P", "P", "P", "P", "In", "P", "In", "P", "In", "P", "In", "P", "P", "In", "P", "P", "In", "In", "In", "P", "In", "In", "P", "P", "In", "P", "P", "P", "Ge", "Ge", "Nb", "Nb", "Nb", "Nb", "Nb", "Nb", "Ge", "Ge", "Ge", "Ge", "Ge", "Ge", "Ge", "Ge", "Ge", "Nb", "Nb", "Nb", "Ge", "Ge", "Ge", "Ge", "Ge", "Ge", "Ge", "Ge", "Ge", "Nb", "Nb", "Nb", "Nb", "Nb", "Nb", "Ge", "Ge", "Ge", "Ge", "Ge", "Ge", "Ge", "Ge", "Ge", "Nb", "Nb", "Nb", "Ge", "Ge", "Ge", "Ge", "Ge", "Ge", "Ge", "Ge", "Ge", "Nb", "Nb", "Nb", "Nb", "Nb", "Nb", "Ge", "Ge", "Ge", "Ge", "Ge", "Ge", "Ge", "Ge", "Ge"], "cartesian_positions_angstrom": [[6.092, 5.766, -17.899], [3.296, 9.708, -17.91], [0.54, 1.866, -17.942], [7.76, 11.336, -17.279], [4.427, 0.22, -17.246], [2.143, 7.404, -17.1], [7.188, 8.109, -17.108], [4.982, 3.452, -17.068], [1.631, 4.138, -16.934], [1.953, 11.672, -16.552], [7.465, 3.752, -16.476], [4.637, 7.905, -16.309], [3.597, 5.487, -15.771], [6.319, 1.322, -15.793], [0.705, 9.44, -15.796], [5.942, 10.222, -15.724], [3.162, 2.147, -15.704], [0.201, 6.14, -15.732], [6.002, 6.012, -15.129], [0.547, 1.568, -15.114], [3.311, 9.895, -14.968], [4.371, 0.26, -14.315], [7.889, 11.211, -14.269], [2.082, 7.465, -13.94], [7.049, 8.279, -13.83], [3.952, 4.145, -13.661], [8.257, 4.76, -13.487], [6.333, 2.982, -13.463], [1.729, 3.045, -13.109], [4.174, 0.235, -11.678], [8.162, 11.773, -11.661], [6.273, 7.328, -11.542], [4.215, 5.724, -11.493], [2.196, 7.281, -11.416], [6.264, 1.614, -11.321], [1.928, 1.371, -11.271], [0.039, 5.927, -11.249], [4.191, 10.422, -9.59], [8.306, 10.289, -9.543], [6.201, 8.843, -9.479], [2.129, 8.932, -9.475], [4.176, 4.368, -9.328], [0.024, 4.404, -9.239], [2.077, 2.906, -9.25], [6.287, 2.965, -9.212], [4.184, 11.75, -7.366], [8.346, 11.733, -7.376], [2.094, 7.452, -7.35], [6.236, 7.413, -7.337], [4.152, 5.932, -7.301], [8.355, 5.978, -7.256], [6.271, 1.403, -7.235], [2.088, 1.392, -7.234], [2.087, 2.952, -5.218], [2.087, 8.855, -5.218], [6.262, 2.952, -5.218], [6.262, 8.855, -5.218], [0.0, 10.331, -5.218], [0.0, 4.428, -5.218], [4.174, 10.331, -5.218], [4.174, 4.428, -5.218], [4.174, 5.904, -3.131], [4.174, 0.0, -3.131], [0.0, 5.904, -3.131], [0.0, 0.0, -3.131], [2.087, 1.476, -3.131], [2.087, 7.38, -3.131], [6.262, 1.476, -3.131], [6.262, 7.38, -3.131], [6.262, 8.855, -1.044], [6.262, 2.952, -1.044], [2.087, 8.855, -1.044], [2.087, 2.952, -1.044], [4.174, 4.428, -1.044], [4.174, 10.331, -1.044], [0.0, 4.428, -1.044], [0.0, 10.331, -1.044], [0.0, 0.0, 1.044], [0.0, 5.904, 1.044], [4.174, 0.0, 1.044], [4.174, 5.904, 1.044], [6.262, 7.38, 1.044], [6.262, 1.476, 1.044], [2.087, 7.38, 1.044], [2.087, 1.476, 1.044], [2.087, 2.952, 3.131], [2.087, 8.855, 3.131], [6.262, 2.952, 3.131], [6.262, 8.855, 3.131], [0.0, 10.331, 3.131], [0.0, 4.428, 3.131], [4.174, 10.331, 3.131], [4.174, 4.428, 3.131], [4.174, 5.904, 5.218], [4.174, 0.0, 5.218], [0.0, 5.904, 5.218], [0.0, 0.0, 5.218], [2.087, 1.476, 5.218], [2.087, 7.38, 5.218], [6.262, 1.476, 5.218], [6.262, 7.38, 5.218], [6.265, 8.951, 7.19], [0.055, 10.314, 7.227], [2.095, 8.817, 7.277], [4.144, 10.343, 7.3], [6.221, 2.944, 7.317], [8.327, 4.372, 7.339], [2.127, 2.966, 7.408], [4.184, 4.488, 7.426], [6.252, 7.524, 9.211], [0.122, 11.791, 9.259], [1.914, 7.238, 9.246], [6.32, 1.374, 9.335], [8.12, 5.827, 9.438], [4.178, 11.693, 9.474], [4.184, 6.094, 9.498], [2.184, 1.48, 9.659], [1.666, 8.763, 11.223], [6.321, 8.916, 11.354], [8.275, 10.585, 11.456], [3.968, 10.051, 11.506], [7.169, 2.282, 11.563], [2.148, 1.72, 11.979], [7.711, 5.152, 11.958], [4.532, 5.922, 12.088], [4.659, 1.936, 12.738], [2.169, 5.685, 12.762], [0.509, 0.363, 13.393], [0.849, 3.491, 13.409], [3.308, 7.976, 13.488], [5.906, 4.202, 13.524], [6.316, 7.128, 13.503], [3.63, 11.495, 13.501], [0.541, 7.812, 14.016], [6.275, 11.652, 14.036], [3.38, 3.804, 14.282], [5.159, 9.406, 14.655], [1.731, 10.025, 14.63], [7.336, 2.14, 14.79], [7.806, 5.469, 14.921], [2.241, 1.583, 14.964], [4.538, 6.035, 15.015], [4.792, 1.836, 15.617], [1.99, 5.817, 15.619], [7.606, 9.718, 15.645], [0.391, 0.23, 16.267], [3.185, 8.172, 16.221], [5.976, 4.132, 16.331], [3.635, 11.276, 16.225], [6.427, 7.407, 16.296], [0.836, 3.469, 16.283], [3.398, 3.813, 17.038], [6.192, 11.688, 16.925], [0.629, 7.752, 16.946], [2.234, 1.504, 17.77], [5.03, 9.386, 17.759], [7.807, 5.433, 17.788], [7.357, 2.181, 17.773], [1.784, 10.061, 17.748], [4.565, 6.117, 17.788], [4.799, 1.828, 18.504], [7.581, 9.725, 18.488], [2.006, 5.794, 18.497], [0.837, 3.5, 19.236], [3.624, 11.37, 19.208], [6.413, 7.441, 19.211], [0.399, 0.19, 19.22], [3.186, 8.065, 19.199], [5.969, 4.117, 19.238], [3.401, 3.812, 19.938], [6.189, 11.687, 19.925], [0.622, 7.751, 19.912], [7.332, 2.192, 20.646], [1.774, 10.068, 20.617], [4.549, 6.131, 20.63], [2.257, 1.493, 20.635], [5.038, 9.369, 20.611], [7.82, 5.426, 20.633], [2.017, 5.776, 21.337], [4.789, 1.844, 21.346], [7.582, 9.72, 21.323], [0.844, 3.467, 22.095], [3.614, 11.36, 22.1], [6.412, 7.413, 22.071], [5.955, 4.144, 22.094], [0.41, 0.211, 22.093], [3.182, 8.096, 22.07], [3.392, 3.799, 22.879], [6.196, 11.691, 22.859], [0.627, 7.757, 22.812], [7.799, 5.435, 23.562], [2.208, 1.504, 23.618], [5.015, 9.411, 23.546], [7.385, 2.147, 23.606], [1.798, 10.078, 23.594], [4.576, 6.094, 23.558]]}}], "notes_on_the_results": {"notes": ["the search could add or remove atoms at the chemical potentials given, as if from a reservoir, and the interface energy includes what that gained; had the two crystals been their only source, with pure elements left over, the same cells would give 1.18 J/m², or less if those elements reacted in turn"]}, "run_times": ["structure search with the learned potential PET-MAD, 3 runs (148 to 203 atoms): 563 to 1,359 s each on 16 vCPUs (AMD EPYC, Intel Xeon).", "r²SCAN relaxation in our DFT code (196 atoms): 230 s on 60 vCPUs (Intel Xeon).", "r²SCAN single point in our DFT code (196 atoms): 233 s on 60 vCPUs (AMD EPYC)."]}